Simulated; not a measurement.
{"formula": "SiC", "crystal": "4H-SiC", "space_group": "P6_3mc", "property": "how much a point defect lowers the lattice thermal conductivity", "of": {"defect": "Al on C's site", "site": "2b (0.3333, 0.6667, 0.4381)", "charge": 1, "unpaired_electrons": 2, "guest's_distance_from_that_site_in_r²SCAN_Å": 0.06, "masses_amu": {"Al": 27.0, "C": 12.0}, "1e20_per_cm3_as_percent_of_the_atoms": 0.1}, "series": ["Defects on C's site in 4H-SiC, at a charge of +1, as scatterers of heat", "Al on C's site in 4H-SiC, at each charge, as a scatterer of heat", "Al on C's site in different crystals, at a charge of +1, as a scatterer of heat"], "method": {"programs": "VASP 6.6.1 for the forces, phono3py 4.13 for three-phonon scattering and the Boltzmann equation, FourPhonon 1.3 for four-phonon scattering, and our own scripts for the sum over the three lowest branches, isotope scattering (by Tamura's formula), relaxations, force constants and T-matrix", "steps": ["The defect's spin and starting structure were taken from a separate search of ours in VASP, among several structures.", "It was relaxed in r²SCAN in supercells of 72 and 256 sites, and from r²SCAN's structure in HSE06 and in PBEsol in 72, each at that method's own lattice constants, in a uniform background charge, with its spin held. Since one k-point can distort a defect in the small supercell, r²SCAN relaxed it there with 3 symmetric ones, and the force that one alone then leaves was taken out of the other two methods' relaxations. Its distances and stretching constants are given for the large supercell in r²SCAN, and for the small one in the other two. ", "In each of those, force constants were calculated for the guest and its first neighbours, and for any far-moved or spin-bearing atoms and their neighbours, by moves of ±0.02 Å, with symmetry used for equivalent atoms. In r²SCAN's small supercell that was done for the nearest 17 atoms, out to about the second neighbours, and every method takes the outer ones' part from there. HSE06 and PBEsol take the change from the small supercell to the large one from r²SCAN. Further out, to about 8 Å, the change in the force constants comes from the defect's strain and the pure crystal's third-order constants.", "Each phonon's rate of scattering is the T-matrix's, which holds to all orders for one defect in an endless crystal (after Mingo and others, 2010). It's averaged over the defect's orientations, multiplied by the concentration, and added to the phonon's other rates. A rate that is given for a frequency is a weighted mean over the phonons within about 12% of it, each scaled to it as the fourth power (or within about 20% and as the square, for the pure crystal's). So near a sharp resonance it can be far from the rate at that very frequency. Mass and bonds interfere, so their separate parts don't add up to the whole. A resonance here is a frequency at which one scattering channel's phase shift rises through an odd multiple of π/2, where that channel scatters as strongly as it can. It may be sharp or very broad, and is counted only if the shift goes on by at least 0.1π before it falls back. The shifts are found with the crystal's spectrum smoothed over about 0.2% of its highest frequency, so a resonance that needs a sharper feature of that spectrum, such as a flat band's edge, isn't counted. In 200 tests on coarser grids of frequencies and wavevectors, 96% gave the same result within 3%. In the others the lowest resonance moved by up to 60%, or was found on only one grid.", "The pure crystal was relaxed in each method, at 0 K and with no thermal expansion. HSE06's was relaxed in r²SCAN with the hybrid's change in the forces and stress added, as found in a supercell of 72 atoms.", "Its harmonic force constants come from moving each atom by ±0.02 Å, in r²SCAN in a supercell of 256 atoms. HSE06's and PBEsol's are those, plus the method's own difference from r²SCAN in 72 atoms. Each supercell has one k-point, away from Γ, and a cutoff of 420 eV. The dipoles' long-range part has VASP's Born charges in PBEsol, and the electronic permittivity in r²SCAN from our DFT code. It's multiplied by 1.02 in HSE06 and 0.92 in PBEsol, as fitted to their distant force constants.", "Its third- and fourth-order constants were fitted to the forces in small, randomly shaken supercells, in r²SCAN and in PBEsol. HSE06 has no fit of its own. It takes r²SCAN's, with the third order multiplied by 1.03, the ratio of the two methods' cubic forces in one shaken supercell.", "The conductivity is the lattice's alone, with three-phonon, four-phonon and natural isotope scattering, and is a mean over directions unless one is named. Relaxation times were summed over a mesh of 3,703 wavevectors, except in the three lowest branches, which our own script summed over 6,000 distinct ones that crowd towards Γ. There the three- and four-phonon rates are interpolated, with the three-phonon ones near Γ calculated on meshes two and four times as fine. For longer waves than were calculated, both are taken to fall as the square of the frequency. What the full solution of the Boltzmann equation adds to the relaxation times' result was taken from a mesh of 1,125 wavevectors, and the tunnelling between branches was added."], "known_error": "This method missed our pass mark against measurements at 300 K. For 11 impurities that give few free carriers, r²SCAN's added thermal resistivity is typically off by a factor of 1.6, either way, where the mark was 1.5. The worst three are off by 2.5 to 3, and the conductivity itself typically by 22%. Of 21 pairs of their samples that differ clearly, 15 are in the right order. A twelfth impurity gave no result. It's much worse for dopants that give free carriers. For five in Si, 3C-SiC and GaN, the measured added resistivity is typically four times r²SCAN's, and can be far more, probably because the carriers' own scattering is left out. So these values aren't those of a crystal with that many free carriers. The change in the force constants is cut off beyond the nearest atoms, in every method alike. Against r²SCAN's own forces for a frozen sound wave, on ten dopants, that put the bonds' part of the scattering off by about 10% in the middle of the acoustic band, and by a typical factor of 1.5 (2.7 at worst) at the lowest frequencies tested, either way. Against published calculations of 12 defects, r²SCAN's added resistivity is within 40% for nine. For three shallow dopants it's about two to four times smaller than theirs, which we haven't explained."}, "results": {"r²SCAN": {"mean_conductivity_at_300_K_without_free_carriers_W_per_m_K": {"pure": 412, "1e17 per cm³": 409, "1e18 per cm³": 388, "1e19 per cm³": 294, "1e20 per cm³": 147, "1e21 per cm³": 49.7}, "defects_per_cm3_that_lower_it_by": {"a tenth": 1.9e+18, "half": 3.8e+19}, "with_1e20_defects_per_cm3": {"fall_at_300_K_percent": 64, "added_thermal_resistivity_at_300_K_m_K_per_kW": 4.4, "conductivity_at_300_K_with_part_of_the_scattering_W_per_m_K": {"the change of mass alone": 358, "the change of the bonds alone": 155}, "other_conductivities_W_per_m_K": {"across c, at 300 K": {"pure": 438, "with_defects": 148}, "along c, at 300 K": {"pure": 360, "with_defects": 145}, "at 200 K": {"pure": 898, "with_defects": 236}, "at 400 K": {"pure": 260, "with_defects": 110}, "at 600 K": {"pure": 150, "with_defects": 77.0}, "with boundaries that limit free paths to 20 nm, at 300 K": {"pure": 32.1, "with_defects": 21.9}, "with boundaries that limit free paths to 100 nm, at 300 K": {"pure": 93.8, "with_defects": 42.1}, "with boundaries that limit free paths to 1000 nm, at 300 K": {"pure": 233, "with_defects": 70.8}}, "below_which_half_of_the_heat_is_carried_by_relaxation_times_at_300_K": {"frequency_THz": {"pure": 5.1}, "free_path_nm": {"pure": 700}}, "mean_scattering_rates_of_phonons_at_300_K_per_ns": {"2 THz": {"by_the_defects": 0.92, "by_their_mass_alone": 0.021, "by_their_bonds_alone": 0.86, "in_the_pure_crystal": 1.9}, "3 THz": {"by_the_defects": 5.9, "by_their_mass_alone": 0.11, "by_their_bonds_alone": 5.1, "in_the_pure_crystal": 6.6}, "4 THz": {"by_the_defects": 38, "by_their_mass_alone": 0.38, "by_their_bonds_alone": 22, "in_the_pure_crystal": 6.6}, "6 THz": {"by_the_defects": 280, "by_their_mass_alone": 2.5, "by_their_bonds_alone": 350, "in_the_pure_crystal": 22}, "8 THz": {"by_the_defects": 230, "by_their_mass_alone": 15, "by_their_bonds_alone": 230, "in_the_pure_crystal": 30}, "12 THz": {"by_the_defects": 140, "by_their_mass_alone": 11, "by_their_bonds_alone": 130, "in_the_pure_crystal": 100}}}, "lowest_resonance": {"frequency_THz": 4.9}, "the_guest's_neighbours": [{"to": "1 Si", "distance_Å": 2.2, "stretching_constant_eV_per_Å2": 17.0}, {"to": "3 Si", "distance_Å": 2.25, "stretching_constant_eV_per_Å2": 11.5}], "C's_neighbours_in_the_pure_crystal": [{"to": "3 Si", "distance_Å": 1.88, "stretching_constant_eV_per_Å2": 10.3}, {"to": "1 Si", "distance_Å": 1.89, "stretching_constant_eV_per_Å2": 9.6}], "principal_stiffnesses_against_moving_that_atom_alone_eV_per_Å2": {"Al": [15.0, 15.0, 23.3], "C in the pure crystal": [25.0, 25.5, 25.5]}}, "HSE06": {"mean_conductivity_at_300_K_without_free_carriers_W_per_m_K": {"pure": 454, "1e17 per cm³": 450, "1e18 per cm³": 425, "1e19 per cm³": 319, "1e20 per cm³": 158, "1e21 per cm³": 53.7}, "defects_per_cm3_that_lower_it_by": {"a tenth": 1.8e+18, "half": 3.6e+19}, "with_1e20_defects_per_cm3": {"fall_at_300_K_percent": 65, "added_thermal_resistivity_at_300_K_m_K_per_kW": 4.1, "conductivity_at_300_K_with_part_of_the_scattering_W_per_m_K": {"the change of mass alone": 391, "the change of the bonds alone": 168}, "other_conductivities_W_per_m_K": {"across c, at 300 K": {"pure": 482, "with_defects": 159}, "along c, at 300 K": {"pure": 396, "with_defects": 155}, "at 200 K": {"pure": 973, "with_defects": 251}, "at 400 K": {"pure": 287, "with_defects": 119}, "at 600 K": {"pure": 165, "with_defects": 83.1}, "with boundaries that limit free paths to 20 nm, at 300 K": {"pure": 33.0, "with_defects": 22.8}, "with boundaries that limit free paths to 100 nm, at 300 K": {"pure": 98.2, "with_defects": 44.3}, "with boundaries that limit free paths to 1000 nm, at 300 K": {"pure": 251, "with_defects": 74.9}}, "below_which_half_of_the_heat_is_carried_by_relaxation_times_at_300_K": {"frequency_THz": {"pure": 5.1}, "free_path_nm": {"pure": 820}}, "mean_scattering_rates_of_phonons_at_300_K_per_ns": {"2 THz": {"by_the_defects": 0.82, "by_their_mass_alone": 0.021, "by_their_bonds_alone": 0.76, "in_the_pure_crystal": 1.8}, "3 THz": {"by_the_defects": 5.4, "by_their_mass_alone": 0.11, "by_their_bonds_alone": 4.4, "in_the_pure_crystal": 6.0}, "4 THz": {"by_the_defects": 46, "by_their_mass_alone": 0.38, "by_their_bonds_alone": 19, "in_the_pure_crystal": 5.9}, "6 THz": {"by_the_defects": 220, "by_their_mass_alone": 2.5, "by_their_bonds_alone": 270, "in_the_pure_crystal": 20}, "8 THz": {"by_the_defects": 220, "by_their_mass_alone": 16, "by_their_bonds_alone": 220, "in_the_pure_crystal": 30}, "12 THz": {"by_the_defects": 140, "by_their_mass_alone": 11, "by_their_bonds_alone": 130, "in_the_pure_crystal": 91}}}, "lowest_resonance": {"frequency_THz": 4.7}, "the_guest's_neighbours": [{"to": "1 Si", "distance_Å": 2.19, "stretching_constant_eV_per_Å2": 17.4}, {"to": "3 Si", "distance_Å": 2.25, "stretching_constant_eV_per_Å2": 12.1}], "C's_neighbours_in_the_pure_crystal": [{"to": "3 Si", "distance_Å": 1.88, "stretching_constant_eV_per_Å2": 10.8}, {"to": "1 Si", "distance_Å": 1.89, "stretching_constant_eV_per_Å2": 10.1}], "principal_stiffnesses_against_moving_that_atom_alone_eV_per_Å2": {"Al": [14.6, 14.9, 23.7], "C in the pure crystal": [25.8, 26.3, 26.3]}}, "PBEsol": {"mean_conductivity_at_300_K_without_free_carriers_W_per_m_K": {"pure": 415, "1e17 per cm³": 410, "1e18 per cm³": 382, "1e19 per cm³": 279, "1e20 per cm³": 132, "1e21 per cm³": 43.1}, "defects_per_cm3_that_lower_it_by": {"a tenth": 1.4e+18, "half": 3e+19}, "with_1e20_defects_per_cm3": {"fall_at_300_K_percent": 68, "added_thermal_resistivity_at_300_K_m_K_per_kW": 5.1, "conductivity_at_300_K_with_part_of_the_scattering_W_per_m_K": {"the change of mass alone": 360, "the change of the bonds alone": 140}, "other_conductivities_W_per_m_K": {"across c, at 300 K": {"pure": 440, "with_defects": 134}, "along c, at 300 K": {"pure": 363, "with_defects": 129}, "at 200 K": {"pure": 888, "with_defects": 204}, "at 400 K": {"pure": 262, "with_defects": 101}, "at 600 K": {"pure": 151, "with_defects": 72.0}, "with boundaries that limit free paths to 20 nm, at 300 K": {"pure": 31.6, "with_defects": 21.5}, "with boundaries that limit free paths to 100 nm, at 300 K": {"pure": 92.0, "with_defects": 40.6}, "with boundaries that limit free paths to 1000 nm, at 300 K": {"pure": 230, "with_defects": 65.6}}, "below_which_half_of_the_heat_is_carried_by_relaxation_times_at_300_K": {"frequency_THz": {"pure": 4.9}, "free_path_nm": {"pure": 850}}, "mean_scattering_rates_of_phonons_at_300_K_per_ns": {"2 THz": {"by_the_defects": 1.4, "by_their_mass_alone": 0.024, "by_their_bonds_alone": 1.3, "in_the_pure_crystal": 2.2}, "3 THz": {"by_the_defects": 10, "by_their_mass_alone": 0.13, "by_their_bonds_alone": 7.8, "in_the_pure_crystal": 6.0}, "4 THz": {"by_the_defects": 230, "by_their_mass_alone": 0.45, "by_their_bonds_alone": 41, "in_the_pure_crystal": 5.8}, "6 THz": {"by_the_defects": 180, "by_their_mass_alone": 3.3, "by_their_bonds_alone": 250, "in_the_pure_crystal": 23}, "8 THz": {"by_the_defects": 220, "by_their_mass_alone": 18, "by_their_bonds_alone": 220, "in_the_pure_crystal": 35}, "12 THz": {"by_the_defects": 140, "by_their_mass_alone": 9.8, "by_their_bonds_alone": 130, "in_the_pure_crystal": 100}}}, "lowest_resonance": {"frequency_THz": 4.2}, "the_guest's_neighbours": [{"to": "1 Si", "distance_Å": 2.21, "stretching_constant_eV_per_Å2": 14.8}, {"to": "2 Si", "distance_Å": 2.25, "stretching_constant_eV_per_Å2": 11.1}, {"to": "1 Si", "distance_Å": 2.26, "stretching_constant_eV_per_Å2": 11.9}], "C's_neighbours_in_the_pure_crystal": [{"to": "3 Si", "distance_Å": 1.88, "stretching_constant_eV_per_Å2": 10.4}, {"to": "1 Si", "distance_Å": 1.9, "stretching_constant_eV_per_Å2": 9.7}], "principal_stiffnesses_against_moving_that_atom_alone_eV_per_Å2": {"Al": [13.7, 14.2, 20.2], "C in the pure crystal": [23.9, 24.5, 24.5]}}}, "agreement": "At 300 K, 1e20 of these defects per cm³ lower the mean conductivity by 64% in r²SCAN, 65% in HSE06 and 68% in PBEsol. So the methods roughly agree on the added resistivity, whose largest value is 1.24 times the smallest. Beside that of the C that it replaces, the guest's mean stiffness is 30% lower in r²SCAN, 32% lower in HSE06 and 34% lower in PBEsol. In every method the change of the bonds alone scatters more than that of mass. The lowest resonance is at 4.9 THz in r²SCAN, 4.7 THz in HSE06 and 4.2 THz in PBEsol.", "structure": {"host": {"cell_in_Å": {"r²SCAN": {"a": 3.076, "c": 10.071}, "HSE06": {"a": 3.069, "c": 10.048}, "PBEsol": {"a": 3.079, "c": 10.08}}, "sites_in_r²SCAN": [["Si", "2a", 0.0, 0.0, 0.0], ["Si", "2b", 0.3333, 0.6667, 0.25], ["C", "2a", 0.0, 0.0, 0.1874], ["C", "2b", 0.3333, 0.6667, 0.4381]], "starting_structure": "a calculated one from the Alexandria database"}, "the_guest's_place_in_r²SCAN_as_fractions_of_the_cell": [0.334, 0.667, 0.432], "nearby_atoms_in_r²SCAN_in_Å_from_the_guest_with_x_along_a_and_y_in_the_plane_of_a_and_b": [["Al", 0.0, 0.0, 0.0], ["Si", 0.0, 0.0, -2.2], ["Si", 1.8, 1.04, 0.85], ["Si", 0.0, -2.09, 0.85], ["Si", -1.81, 1.05, 0.85], ["C", -1.56, 2.71, 0.05], ["C", 1.56, -2.7, 0.05], ["C", -3.12, 0.0, 0.05], ["C", -1.56, -2.7, 0.05], ["C", 3.12, 0.0, 0.05], ["C", 1.56, 2.71, 0.05], ["C", 1.59, 0.92, -2.57], ["C", 0.0, -1.84, -2.57], ["C", -1.59, 0.92, -2.57], ["C", 0.0, -1.82, 2.67], ["C", -1.57, 0.91, 2.67], ["C", 1.58, 0.91, 2.67]]}, "notes": {"on all the methods": ["These values are for this defect alone, spread at random, with no clusters or precipitates. The higher concentrations may be far more than the crystal can dissolve.", "A charged defect comes with free carriers or with other defects that balance its charge, and their own scattering is left out, as is any heat that carriers conduct. For a shallow dopant, the free carriers can scatter more than the dopant does.", "The charge's pull on the ions is included only within the supercell. In 16 tests in r²SCAN, carrying it on to 11 Å by Coulomb's law typically raised the added resistivity by about 10% (from −4 to +21%), so it's probably a little low here, unless other charges screen that pull. The rates at the lowest frequencies typically rose by half, and at most nearly threefold, while some others fell. In 56 more tests it moved the lowest resonance by over 10% in about a tenth, and at most by a factor of two.", "Scattering by the defect's spin, or by its hopping between equivalent distortions, is left out.", "In r²SCAN the defect has less symmetry in the small supercell than in the large one. So where HSE06 and PBEsol split neighbours or stiffnesses that are alike in r²SCAN, that's probably their small supercell's doing.", "Spin–orbit coupling is left out.", "In r²SCAN, the added resistivity at 1e20 per cm³ changes by 3.4% without the finest mesh of wavevectors, by relaxation times, and by 4.4% if the second neighbours' own force constants come from the strain alone.", "In the small supercell, one k-point leaves a force of up to 0.19 eV/Å in r²SCAN on the structure that was relaxed with several. So the defect feels its periodic images strongly there, and the other methods' differences from r²SCAN are less sure.", "The pure crystal's own force constants and scattering rates were calculated once beforehand, in 392 core-hours, which the runs below leave out.", "VASP prints its BRMIX warning once in a charged cell's first, rough run, since that starts from neutral atoms' density. That one is harmless."], "on PBEsol": ["Its highest filled level lies only 0.32 eV below the lowest empty one of that spin. The force constants are sensitive to that gap, and phonons may also scatter by exciting the electrons, which is left out."]}, "run_times": ["r²SCAN relaxation in VASP, 3 runs (72 to 256 atoms): 406 to 3,260 s each on 32 vCPUs (AMD EPYC, Intel Xeon).", "r²SCAN relaxation in VASP (72 atoms): 86 s on 16 vCPUs (Intel Xeon).", "r²SCAN force constants in VASP, 3 runs (72 atoms): 604 to 2,561 s each on 16 vCPUs (AMD EPYC, Intel Xeon).", "the change in the force constants, and the supercell's stability, 4 runs: 1 to 2 s each on 4 vCPUs (AMD EPYC, Intel Xeon).", "r²SCAN force constants in VASP, 6 runs (256 atoms): 3,400 to 5,789 s each on 32 vCPUs (AMD EPYC).", "the change in the force constants, matched between the supercells, 3 runs: 1 to 2 s each on 4 vCPUs (Intel Xeon).", "the T-matrix, and the Boltzmann equation in phono3py, 3 runs: 251 to 283 s each on 16 vCPUs (AMD EPYC, Intel Xeon).", "the scattering's phase shifts, for any resonances, 3 runs: 65 to 95 s each on 16 vCPUs (AMD EPYC, Intel Xeon).", "HSE06 relaxation in VASP (72 atoms): 677 s on 16 vCPUs (AMD EPYC).", "HSE06 single point, with the orbitals' phases, in VASP (72 atoms): 613 s on 16 vCPUs (AMD EPYC).", "HSE06 force constants in VASP, 3 runs (72 atoms): 1,944 to 2,415 s each on 16 vCPUs (AMD EPYC).", "PBEsol relaxation in VASP (72 atoms): 193 s on 16 vCPUs (AMD EPYC).", "PBEsol force constants in VASP (72 atoms): 989 s on 16 vCPUs (Intel Xeon)."]}